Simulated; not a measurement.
{"formula": "La4Pd2Sn5", "space_group": "C2/m", "property": "Mössbauer parameters", "of": {"nucleus": "119Sn"}, "method": {"name": "r²SCAN", "program": "dft", "known_error": "In our tests its isomer shifts missed 27 measured ones by 0.12 mm/s on average, and its splittings were typically a quarter off, and too large for tin(II)."}, "notes": ["The parameters are for atoms at rest. Velocities are for the γ ray of 23.87 keV. The splitting has the sign of eQVzz, for the excited level's tabulated quadrupole moment Q of −132 mb (Stone, IAEA, INDC(NDS)-0833, 2021). A site's number counts its element's sites in the structure's order.", "The isomer shift is against CaSnO₃ or SnO₂, from the density at the nucleus by a straight line that is fitted to the measured shifts of 27 sites. How well it ranks similar crystals hasn't been tested.", "Spin–orbit coupling is left out, which can move the gradients at and beside Sn. In our tests it moved some heavy elements' by next to nothing, and Bi's in Bi₂Se₃ by over half."], "values": {"sites": {"Sn1": {"isomer_shift_mm_per_s": 1.99, "quadrupole_splitting_mm_per_s": 1.71, "Vzz_1e21_V_per_m2": -20.6, "asymmetry": 0.03, "Vzz_axis": "at 52° to its shortest bond (to Pd)"}, "Sn2": {"isomer_shift_mm_per_s": 1.97, "quadrupole_splitting_mm_per_s": 1.64, "Vzz_1e21_V_per_m2": -19.4, "asymmetry": 0.32, "Vzz_axis": "at 58° to its shortest bond (to Pd)"}, "Sn3": {"isomer_shift_mm_per_s": 1.88, "quadrupole_splitting_mm_per_s": -1.25, "Vzz_1e21_V_per_m2": 15.0, "asymmetry": 0.18, "Vzz_axis": "towards a neighbouring Sn"}}, "mean_isomer_shift_mm_per_s": 1.94}, "structure": {"cell": {"a": 14.734, "b": 4.703, "c": 11.284, "beta": 129.23}, "sites": [["La", "4i", 0.0647, 0, 0.7249], ["La", "4i", 0.3317, 0, 0.7147], ["Pd", "4i", 0.2333, 0, 0.1392], ["Sn", "2a", 0, 0, 0], ["Sn", "4i", 0.3566, 0, 0.0273], ["Sn", "4i", 0.3785, 0, 0.452]], "relaxed_in": "r²SCAN", "starting_structure": "a guess, made by putting other elements into another crystal's structure, and relaxing or resizing it with learned potentials"}, "ground_state": {"method": "r²SCAN", "program": "dft", "energy_above_hull_meV_per_atom": 0, "magnetic_order": "none"}, "notes_on_the_results": {"notes": ["By Löwdin's projections, Sn1's valence shell holds 1.42 s and 2.79 p electrons, of which the p orbital along the axis of Vzz holds 1.12 electrons, and the two across it 0.83 each on average; Sn2's valence shell holds 1.39 s and 2.81 p electrons, of which the p orbital along the axis of Vzz holds 1.08 electrons, and the two across it 0.87 each on average; Sn3's valence shell holds 1.39 s and 3.05 p electrons, of which the p orbital along the axis of Vzz holds 0.88 electrons, and the two across it 1.09 each on average. These counts move charge from anions to cations, so they compare only between sites with like neighbours, and to about 0.03 electron. In our tests such counts followed large changes of a gradient, but not always those of about 10%. In a few test crystals an s electron was worth about +3.6 mm/s of shift, and a p electron −0.4."]}, "run_times": {"this_property": ["r²SCAN single point with electric field gradients, 2 runs (11 atoms): 16 s (375 k-points) and 30 s (756 k-points) on 16 vCPUs (AMD EPYC).", "r²SCAN single point (11 atoms, 375 k-points): 25 s on 16 vCPUs (AMD EPYC).", "Together these used 19 vCPU-minutes."]}}